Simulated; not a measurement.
{"formula": "La3ONSe2", "space_group": "C2/m", "property": "surface energy and band edges", "of": {"face": "(0 1 0)", "termination": "La3ONSe2, with La3ONSe2 at 2.08 Å beneath it as cut"}, "method": {"name": "r²SCAN on a slab, with HSE06 for the band edges that are marked so", "program": "dft", "known_error": "In our tests on ten faces, ionisation energies were on average 0.4 eV off in HSE06 and 0.8 in r²SCAN, and up to 1.1 and 1.7 too low (MgO), and seven faces' affinities 0.3 and 0.4 eV off on average, and up to 0.9 and 1.2; the surface energy is untested."}, "notes": ["The band edges are the crystal's own, and leave out the face's states in the gap.", "The cut breaks 9.8 La–Se (3.00 to 3.27 Å), 2.5 La–N (2.49 Å) and 2.5 La–O (2.43 Å) bonds per nm², for the two new faces together.", "The slab is bare and stoichiometric. A learned potential (PET-OMat) chose its cut and starting positions, from which r²SCAN relaxed it, with its middle held. A reconstruction may have been missed.", "The remaining notes are on the crystal's structure and ground state.", "The gap in r²SCAN is typically 20 to 30% too narrow, by our tests."], "structure": {"cell": {"a": 16.218, "b": 4.165, "c": 10.097, "beta": 94.52}, "sites": [["La", "4i", 0.0327, 0, 0.2713], ["La", "4i", 0.2044, 0, 0.6738], ["La", "4i", 0.388, 0, 0.047], ["O", "4i", 0.4721, 0, 0.8539], ["N", "4i", 0.1047, 0, 0.8165], ["Se", "4i", 0.206, 0, 0.1553], ["Se", "4i", 0.3784, 0, 0.5126]], "relaxed_in": "r²SCAN", "starting_structure": "a calculated one, made by putting other elements into a structure from the Materials Project or the Crystallography Open Database and relaxing it with the learned potential PET-OMat", "slab": {"atoms": 112, "thickness_A": 16.7, "surface_cell": {"a": 10.1, "b": 16.22, "gamma": 85.5}}}, "values": {"surface_energy_J_per_m2": 0.92, "ionisation_energy_eV": 4.32, "electron_affinity_eV": 2.14, "ionisation_energy_hse06_eV": 4.67, "electron_affinity_hse06_eV": 1.99, "gap_at_face_eV": 1.76, "filled_surface_states_above_valence_top_eV": 0.41, "tensile_surface_stress_averaged_over_directions_N_per_m": 0.1, "outer_atoms_move_out_from_slab_middle_A": {"Se": {"least": -0.1, "greatest": 0.15}, "La": {"least": -0.35, "greatest": 0.02}, "N": -0.23, "O": -0.31}}, "ground_state": {"method": "r²SCAN", "program": "dft", "energy_above_hull_meV_per_atom": 6, "magnetic_order": "none"}, "run_times": {"this_property": ["The learned potential PET-OMat, first guess at the structure, which DFT may not use (14 atoms): 10 s on 4 vCPUs (AMD EPYC).", "The learned potential PET-OMat, screening and relaxations of candidate slabs, 3 runs (at most 128 atoms): from 29 s (1 face) to 6.9 min (16 faces) on 16 vCPUs (AMD EPYC), summing to 8.0 min.", "r²SCAN relaxation in a fixed cell, 6 runs (cell with vacuum): from 21 s (28 atoms, 8 k-points, 4 steps) to 82 s (112 atoms, 2 k-points, 8 steps) on 16 vCPUs (AMD EPYC), summing to 4.1 min.", "r²SCAN single point, 6 runs: from 19 s (14 atoms, 40 k-points) to 36 s (28 atoms, 10 k-points, cell with vacuum) on 4 vCPUs (AMD EPYC), summing to 2.6 min.", "r²SCAN single point, 6 runs (cell with vacuum): from 19 s (28 atoms, 15 k-points) to 86 s (112 atoms, 4 k-points) on 16 vCPUs (AMD EPYC), summing to 3.7 min.", "r²SCAN single point with band energies, 3 runs (cell with vacuum): from 59 s (42 atoms, 15 k-points, bands at 32 k-points) to 3.6 min (112 atoms, 4 k-points, bands at 14 k-points) on 16 vCPUs (AMD EPYC), summing to 5.8 min.", "r²SCAN single point with band energies, 2 runs (14 atoms, bands at 1 k-point): 14 s (36 k-points) and 15 s (24 k-points) on 4 vCPUs (AMD EPYC).", "HSE06 single point with band energies (14 atoms, 36 k-points, bands at 3 k-points): 28 s on 16 vCPUs (AMD EPYC).", "HSE06 single point, 3 runs (cell with vacuum): from 30 s (28 atoms, 3 k-points) to 2.8 min (70 atoms, 2 k-points) on 16 vCPUs (AMD EPYC), summing to 4.3 min.", "Together these used 7.2 vCPU-hours.", "These runs were for 3 cuts of its faces together."]}}